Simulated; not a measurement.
{"formula": "Hf3Pd3Sb4", "space_group": "I-43d", "property": "refractive index and optical absorption", "method": {"name": "r²SCAN by independent particles, moved to HSE06's gap, without excitons, local fields, phonons or spin–orbit coupling", "program": "dft", "known_error": "In our tests on 54 crystals with direct gaps over 1.2 eV, it missed the refractive index measured below the gap by 3% on average, while Abbe numbers were about a quarter too high, and absorption near the edge was often only half the measured."}, "notes": ["If p, d or f levels of Sb form a band edge, spin–orbit coupling mixes them, which can brighten a weak or forbidden transition, though not one that parity forbids.", "The onsets share the error of HSE06's gap. In our tests on nine compounds of Pd, Pt or Ir without moments, none an oxide, fluoride or chloride, HSE06 missed the measured gap by 0.3 eV on average, either way.", "Coordinates of k are in the reciprocal axes of the conventional cell."], "caution": "Some of these results are doubtful; see the notes after them.", "structure": {"cell": {"a": 9.375}, "sites": [["Hf", "12a", 0.375, 0, 0.25], ["Pd", "12b", 0.875, 0, 0.25], ["Sb", "16c", 0.09, 0.09, 0.09]], "relaxed_in": "r²SCAN", "starting_structure": "a calculated one from the Alexandria database"}, "values": {"refractive_index_at_long_wavelengths": 5.01, "electronic_permittivity": 25.1, "refractive_index_at_589_nm": 5.06, "abbe_number": null, "onset_of_direct_absorption_at_1_per_μm_eV": 1.29, "onset_above_band_gap_eV": 0.32, "onset_of_direct_absorption_at_10_per_μm_eV": 1.4, "direct_absorption_at_589_nm_per_μm": 69, "efficiency_of_an_ideal_solar_cell_0.5_μm_thick_by_direct_absorption_percent": 22.5}, "ground_state": {"method": "r²SCAN", "program": "dft", "energy_above_hull_meV_per_atom": 91, "magnetic_order": "none"}, "notes_on_the_results": {"notes": ["Every transition is moved up by 0.19 eV, which makes the least direct gap 1.26 eV, as in HSE06. The band gap in HSE06 is 0.97 eV, and without phonons nothing is absorbed between the two.", "The transition across r²SCAN's least direct gap, at a point near k = (0.29, 0, 0), is weak: its Kane energy 2|p|²/m is 0.19 eV, as a mean over polarisations. That is summed over the 2 transitions within about 0.03 eV of the lowest. The first transition at that point whose mean Kane energy is 1 eV or more lies 0.48 eV higher.", "Up to 8 eV, the mean ε₂, smoothed by 0.1 eV, has a peak of 38 at 2.0 eV.", "Light of 589 nm lies above the direct gap, so the index there is the real part of a complex one, which we haven't tested and which can change fast with the wavelength. The index doesn't rise from 656 nm to 486, where it is 6.48 and 4.31, so it has no Abbe number.", "Sunlight (AM1.5G) offers 49.9 mA/cm² above the band gap of 0.97 eV, of which a film 500 nm thick on a mirror, with no reflection at its front, absorbs 36.3 by direct transitions. With only the radiative loss of a perfect absorber with that gap, a film's efficiency would be 22.5%.", "Spin–orbit coupling, which is left out, narrows the least direct gap by 0.11 eV, and may move the onsets by as much.", "The remaining notes are on the crystal's structure and ground state.", "Without spin–orbit coupling, a narrow gap in r²SCAN of a compound of Sb, Te, Hg or Tl can be too wide as well as too narrow."]}, "run_times": {"this_property": ["HSE06 single point with band energies (20 atoms, 32 k-points, bands at 2 k-points): 2.0 min on 16 vCPUs (Intel Xeon).", "r²SCAN single point with independent-particle optics (20 atoms, 5×5×5 k-mesh, 331 bands, k·p interpolation between the k-points): 4.6 min on 4 vCPUs (Intel Xeon).", "r²SCAN single point with independent-particle optics (20 atoms, 5×5×5 k-mesh, 1 k-point for the optics, 89 empty bands): 2.2 min on 4 vCPUs (Intel Xeon).", "Together these used 60 vCPU-minutes."]}}